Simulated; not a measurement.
{"formula": "SrCuInS3", "space_group": "P2_1/m", "property": "point defect", "of": {"defect": "V on Cu's site"}, "method": {"name": "HSE06 supercell at one k-point, with the atoms held where r²SCAN left them after a search in PBEsol, and corrected for its size", "program": "VASP 6.6.1, with our DFT code for the band gap and the permittivities, and pydefect 0.10.1 for the correction", "known_error": "Twelve levels of V to Ni in five semiconductors, none an oxide or halide, lay 0.2 eV too near the valence band on average and up to 0.75."}, "notes": ["Charges from +4 to −4 were calculated, in a supercell of 48 atoms whose images lie 10.2 Å apart. There, at one mean-value k-point, away from Γ, VASP relaxed 57 defect structures with PBEsol, and then, with r²SCAN, the best at each charge that the defect held. A relaxation stops, often at its first step in the second functional, once it is predicted to gain under 4 meV more in the first or 8 meV in the second, and that gain is counted. One that runs out of steps may have up to 50 meV left. The size correction (after Kumagai and Oba) uses a static permittivity of 12 to 21 by axis.", "Only the nearest neighbours are listed, so longer bonds may be left out.", "The remaining notes are on the crystal's structure and ground state.", "r²SCAN puts Cu's and Ag's filled d levels too high, so such a compound's gap is typically 0.6 to 1.1 eV too narrow, and can close."], "caution": "Some of these results are doubtful; see the notes after them.", "values": {"host_band_gap_eV": 1.67, "stable_charges": [2, 1, 0, -1, -2], "transition_levels": [{"charges": "+2/+1", "above_valence_band_eV": 0.75, "below_conduction_band_eV": 0.92}, {"charges": "+1/0", "above_valence_band_eV": 1.32, "below_conduction_band_eV": 0.34}, {"charges": "0/-1", "above_valence_band_eV": 1.44, "below_conduction_band_eV": 0.22}, {"charges": "-1/-2", "above_valence_band_eV": 1.62, "below_conduction_band_eV": 0.05}]}, "structure": {"cell": {"a": 8.117, "b": 3.914, "c": 8.478, "beta": 104.28}, "sites": [["Sr", "2e", 0.1881, 0.25, 0.2435], ["Cu", "2e", 0.0696, 0.25, 0.5795], ["In", "2e", 0.667, 0.25, 0.1561], ["S", "2e", 0.1117, 0.25, 0.8631], ["S", "2e", 0.56, 0.25, 0.8422], ["S", "2e", 0.7754, 0.25, 0.4702]], "relaxed_in": "r²SCAN", "starting_structure": "a calculated one from the Open Quantum Materials Database"}, "ground_state": {"method": "r²SCAN", "program": "our DFT code", "energy_above_hull_meV_per_atom": 48, "magnetic_order": "none"}, "notes_on_the_results": {"notes": ["VASP then ran HSE06 on six of the defect's structures and on the perfect cell, with the atoms held. Those are the states that were stable in r²SCAN or might become so, with any other spin that lay lowest in PBEsol but that neither of the two could hold, and the hybrid hasn't tested any other charge. The valence-band top is the perfect cell's highest level, moved by r²SCAN's step from its k-point to the true top, and the gap of 1.7 eV is HSE06's by our DFT code.", "As the Fermi level rises through the gap, the defect's charge goes from +2 to +1, then 0, then −1, then −2. (+2/+1) lies 0.75 eV above the valence-band top and 0.92 eV below the conduction-band bottom. (+1/0) lies 1.32 eV above the valence-band top and 0.34 eV below the conduction-band bottom. (0/−1) lies 1.44 eV above the valence-band top and 0.22 eV below the conduction-band bottom. (−1/−2) lies 1.62 eV above the valence-band top and 0.05 eV below the conduction-band bottom.", "Counting from the valence-band top, the study from r²SCAN's energies, in the same gap, has (+2/+1) at 0.92 eV; (+1/0) at 1.26 eV; (0/−1) at 1.46 eV; (−1/−2) at 1.63 eV.", "At a charge of +2, with two unpaired electrons and 94% of the atoms' spin on one V, it has 4 S at 2.29 to 2.33 Å and 2 Cu at 2.69 Å, where Cu had 4 S at 2.34 to 2.42 Å and 2 Cu at 2.48 Å. At a charge of +1, with three unpaired electrons and 92% of the atoms' spin on one V, it has 4 S at 2.38 Å and 2 Cu at 2.69 Å, where Cu had 4 S at 2.34 to 2.42 Å and 2 Cu at 2.48 Å. At a charge of 0, with two unpaired electrons and 82% of the atoms' spin on one V, it has 4 S at 2.34 to 2.55 Å, 1 In at 2.77 Å and 1 Cu at 2.82 Å, where Cu had 4 S at 2.34 to 2.42 Å and 2 Cu at 2.48 Å (of which 1 Cu is now 2.99 Å away), and lies 0.7 Å off the site. At a charge of −1, with three unpaired electrons and 87% of the atoms' spin on one V, it has 4 S at 2.38 to 2.67 Å, 1 In at 2.73 Å and 1 Cu at 2.80 Å, where Cu had 4 S at 2.34 to 2.42 Å and 2 Cu at 2.48 Å (of which 1 Cu is now 2.95 Å away), and lies 0.7 Å off the site. At a charge of −2, with two unpaired electrons and 83% of the atoms' spin on one V, it has 4 S at 2.37 to 2.70 Å and 2 In at 2.72 Å, where Cu had 4 S at 2.34 to 2.42 Å and 2 Cu at 2.48 Å (of which 2 Cu are now 2.91 Å away), and lies 0.7 Å off the site, and one S atom has moved 0.7 Å off its site.", "Where V has a partly filled d or f shell, its levels are less sure, since its structures and spins come from semilocal functionals, and a hybrid too can misplace such a shell. That near the conduction-band bottom, and at so high a charge, (−1/−2) may not lie in the gap at all, given the error of the correction for the cell's size.", "In r²SCAN another spin lay about as low at a charge of 0 and −1. The hybrid may not have been run with that spin, so such a charge may be more stable than it seems here.", "The charges 0 and −1 are stable by 0.09 eV at most, which is within this method's error, so they may not all be stable."]}, "run_times": {"this_property": ["Our DFT code, r²SCAN single point (12 atoms, 36 k-points): 11 s on 4 vCPUs (Intel Xeon).", "Our DFT code, HSE06 single point with band energies (12 atoms, 70 k-points, bands at 1 k-point): 97 s on 16 vCPUs (AMD EPYC).", "Our DFT code, r²SCAN single point with band energies (12 atoms, 72 k-points, bands at 4 k-points): 20 s on 4 vCPUs (Intel Xeon).", "Our DFT code, r²SCAN DFPT Γ-point phonons, permittivity and Born charges with their ground state (12 atoms, 80 k-points, further k-points of its own for the field's response): 91 s on 16 vCPUs (Intel Xeon).", "pydefect, finite-size charge corrections, 68 runs: 1 to 3 s each on 4 vCPUs, summing to 2.4 min.", "Its runs, timed or not, include those on the perfect crystal, and the semilocal search for the defect's structures."]}}